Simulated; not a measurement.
{"formula": "SrCu4Si", "space_group": "Cmmm", "property": "relaxed structure and formation energy", "method": {"name": "r²SCAN", "program": "dft", "known_error": "On alloys and other crystals with few anions or none in our tests, it missed measured formation enthalpies by 0.05 eV per atom and volumes by 1.5% on average. Its competing phases and elements may have used any of our builds. Put on one zero, their energies agreed within 0.13 meV per atom in nine of ten, but about one magnetic run in fifty ended in another state."}, "notes": ["A learned potential took the relaxation's first steps, and DFT finished it. No distortion of lower symmetry was looked for, except any that an order of spins or orbitals brings, so the crystal may be unstable against one.", "The hull is built from a list of measured and predicted phases of these elements, in the same method. Most of those were relaxed by a learned potential and then loosely by DFT, which in a few left the potential's cell as it was.", "In our tests the cohesive energies of 22 transition metals missed by 0.4 eV per atom on average, and a compound carries its elements' errors in proportion.", "The states at the Fermi level are averaged over about 0.1 eV.", "A label such as Cu1 counts that element's sites, in the structure's order.", "The formation energy is relative to fcc Sr (ferromagnetic in r²SCAN, unlike the real metal; the moments lower that metal by about 8 meV per Sr atom), fcc Cu and diamond Si.", "Our list of phases has no other structure of this formula, so none was compared."], "structure": {"cell": {"a": 5.373, "b": 8.715, "c": 4.023}, "sites": [["Sr", "2a", 0, 0, 0], ["Cu", "4f", 0.25, 0.25, 0.5], ["Cu", "4i", 0, 0.346, 0], ["Si", "2c", 0.5, 0, 0.5]], "relaxed_in": "r²SCAN", "before_relaxation": {"source": "a calculated one from the Alexandria database", "space_group": "Cmmm", "cell": {"a": 5.429, "b": 8.779, "c": 4.072}, "sites": [["Sr", "2a", 0, 0, 0], ["Cu", "4f", 0.25, 0.25, 0.5], ["Cu", "4i", 0, 0.3462, 0], ["Si", "2c", 0.5, 0, 0.5]]}}, "values": {"formation_energy_eV_per_atom": -0.168, "energy_above_hull_meV_per_atom": 47, "cohesive_energy_eV_per_atom": 3.84, "band_gap_eV": 0.0, "states_at_fermi_level_per_eV_per_atom": 0.42, "unenhanced_sommerfeld_coefficient_mJ_per_K2_per_mol_of_atoms": 0.98, "density_g_per_cm3": 6.52, "volume_Å3_per_atom": 15.7, "magnetic_order": "none", "dimensions_of_bonding": 3, "is_polar": false, "nearest_neighbours_Å": {"Cu–Si": 2.42, "Cu–Cu": 2.56, "Sr–Cu": 3.0}, "neighbours": {"Sr": "14 Cu (4 at 3.00, 2 at 3.02 and 8 at 3.26 Å) and 4 Si at 3.36 Å", "Cu1": "6 Cu (4 at 2.56 and 2 at 2.69 Å), 2 Si at 2.56 Å and 4 Sr at 3.26 Å [distorted icosahedron]", "Cu2": "2 Si at 2.42 Å, 5 Cu (4 at 2.56 and 1 at 2.68 Å) and 3 Sr (2 at 3.00 and 1 at 3.02 Å)", "Si": "8 Cu (4 at 2.42 and 4 at 2.56 Å) and 4 Sr at 3.36 Å [icosahedron]"}, "lowest_mixture_of_other_formulas": [{"formula": "Sr2Cu3Si2", "space_group": "R-3m", "share_of_atoms": 0.583, "formation_energy_eV_per_atom": -0.369, "structure_is_from": "our own calculations"}, {"formula": "Cu", "share_of_atoms": 0.417}], "energy_above_that_mixture_meV_per_atom": 47}, "notes_on_the_results": {"notes": ["The relaxed crystal is itself among the listed phases, one from Alexandria.", "No lower state came from starting with parallel spins."]}, "run_times": {"relaxation_and_ground_state": ["The learned potential PET-MAD, first guess at the structure, which DFT may not use (6 atoms): 16 s on 4 vCPUs (AMD EPYC).", "r²SCAN single point, 5 runs (6 atoms): from 9 s (90 k-points, spin-polarised) to 20 s (864 k-points) on 4 vCPUs, summing to 63 s.", "r²SCAN relaxation (6 atoms, 420 k-points, 5 steps): 12 s on 4 vCPUs (AMD EPYC 9R45).", "r²SCAN relaxation (6 atoms, 864 k-points, 4 steps): 19 s on 16 vCPUs (Intel Xeon).", "r²SCAN single point with band energies (6 atoms, 504 k-points, bands at 347 k-points): 5 s on 16 vCPUs (AMD EPYC 9R45).", "Together these used 12 vCPU-minutes."]}}